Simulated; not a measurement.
{"material": "amorphous Al₀.₆Ga₀.₄O₁.₅ on 4H-SiC", "family": "amorphous insulators on GaN and silicon carbide", "design": {"channel": "4H-SiC", "host": "Al", "guest": "Ga", "share": 0.4, "nitrogen": 0}, "what": "one cell of amorphous Al₀.₆Ga₀.₄O₁.₅", "formula": "Al30Ga20O75", "method": "Quenched from the melt with the learned potential PET-MAD, which also gave the vibrations, and relaxed with its cell in r²SCAN (our DFT code). The gap with vibrations is from one snapshot, so its difference from the gap at rest is noisy. A gap is at Γ. It passes over one filled level for every 20 anions, and up to as many empty ones that are spread over fewer than ten atoms. The optical permittivity is from r²SCAN in VASP.", "check_against_measurements": {"summary": "Barriers for holes were compared with 18 photoemission values from three groups, mostly of simple oxides on GaN. A change of insulator within one group's values was 0.63 eV off, against 1.03 eV for predicting no change, but among the metal oxides alone it was hardly better than predicting no change. Barriers for electrons failed the same check (1.6 eV off, no better than no change), and oxynitrides, the interface's own dipole and the other properties are unchecked.", "properties": {"barrier for holes": {"bar": "missed, with an error in a change of 0.63 eV, where 0.5 was allowed and predicting no change gives 1.03", "least_change_taken_as_resolved": "0.65 eV"}}, "failed": {"barrier for electrons": "an error in a change of 1.63 eV, against a bar of 0.50 and 1.60 for predicting no change"}}, "known_limit": "Against 12 measured cases on GaN and SiC, ten of this method's conduction edges were within about 0.8 eV, as often high as low. MgO's was about 3 eV too low, and that of an oxide of Al and Ti 1.5 eV too high. So a change in the barrier for electrons between insulators was no better than predicting none.", "caveats": ["By our own rule, a cell is partly crystallised if its cations' strongest Bragg peak is over half a perfect crystal's. Glassy ones have 0.15 to 0.4 of it, and some lie between.", "The hybrid's gaps of these glasses can miss those of real films by about 2 eV either way. Silica's is 9.9 eV against a measured 8.9 (Afanas'ev and Stesmans, 2000), and MgO's barriers on GaN are 2.3 eV for holes and 0.1 for electrons, against a measured 1.2 and 2.8 (Supardan and colleagues, 2019)."], "quench_ps": 14.1, "partly_crystallised": false, "density_g_cm3": 3.645, "optical_permittivity_zz": 2.823, "gap_ev": {"r2scan": 3.253, "hse06": 4.39, "dielectric_dependent_pbe0": 6.196, "dielectric_dependent_pbe0_with_vibrations": 6.051}, "cations": {"Al": {"anions_around": 4.3, "median_bond_angstrom": 1.784}, "Ga": {"anions_around": 4.4, "median_bond_angstrom": 1.897}}, "largest_force_left_ev_angstrom": 0.025, "structure_from_learned_potential": {"lattice_angstrom": [[11.607, 0.0, 0.0], [0.0, 11.607, 0.0], [0.0, 0.0, 11.607]], "sites_fractional": [["O", 0.8971, 0.804, 0.8414], ["O", 0.0148, 0.2646, 0.4619], ["Ga", 0.3577, 0.1774, 0.7563], ["O", 0.9068, 0.8697, 0.5945], ["Al", 0.5948, 0.0486, 0.7642], ["O", 0.9129, 0.3773, 0.1127], ["O", 0.9398, 0.0879, 0.2725], ["Al", 0.4529, 0.0627, 0.5833], ["Al", 0.0529, 0.9255, 0.5757], ["O", 0.2412, 0.3999, 0.0298], ["O", 0.6935, 0.0308, 0.2735], ["O", 0.3558, 0.8039, 0.3329], ["Ga", 0.6872, 0.7296, 0.4876], ["Al", 0.2057, 0.8012, 0.3717], ["O", 0.5228, 0.3486, 0.865], ["Al", 0.0154, 0.9472, 0.2326], ["O", 0.5913, 0.604, 0.0122], ["Ga", 0.8793, 0.7409, 0.7019], ["O", 0.3084, 0.2935, 0.8483], ["Al", 0.2395, 0.9711, 0.776], ["O", 0.041, 0.0497, 0.4933], ["O", 0.1335, 0.5413, 0.843], ["O", 0.7025, 0.4919, 0.2372], ["Al", 0.6006, 0.9782, 0.0102], ["O", 0.5213, 0.7076, 0.8003], ["O", 0.1773, 0.4199, 0.4213], ["Al", 0.4737, 0.8498, 0.7681], ["O", 0.546, 0.9435, 0.8727], ["O", 0.8004, 0.6449, 0.4096], ["O", 0.7006, 0.5138, 0.782], ["O", 0.0059, 0.943, 0.083], ["Al", 0.6165, 0.6224, 0.7176], ["Al", 0.8512, 0.717, 0.2823], ["O", 0.3244, 0.8454, 0.7406], ["O", 0.5504, 0.9113, 0.1456], ["O", 0.7158, 0.319, 0.6731], ["Al", 0.297, 0.3301, 0.4077], ["Ga", 0.5938, 0.3941, 0.738], ["O", 0.3774, 0.539, 0.4057], ["O", 0.9289, 0.1798, 0.6851], ["Al", 0.8406, 0.3009, 0.0046], ["O", 0.5593, 0.2505, 0.2651], ["Ga", 0.6838, 0.3381, 0.204], ["Ga", 0.7723, 0.1923, 0.7493], ["O", 0.3983, 0.0917, 0.2422], ["O", 0.084, 0.7341, 0.6975], ["Ga", 0.6243, 0.6136, 0.161], ["O", 0.1493, 0.0307, 0.2749], ["Ga", 0.5522, 0.0756, 0.224], ["O", 0.2639, 0.1689, 0.0904], ["Al", 0.3862, 0.3894, 0.9421], ["O", 0.5533, 0.6495, 0.4584], ["Al", 0.0235, 0.4189, 0.4738], ["Al", 0.9618, 0.486, 0.2028], ["O", 0.3667, 0.5413, 0.9262], ["O", 0.5044, 0.1613, 0.6999], ["O", 0.0992, 0.968, 0.7147], ["O", 0.5638, 0.1156, 0.0623], ["O", 0.719, 0.7347, 0.2064], ["O", 0.6959, 0.3204, 0.0451], ["O", 0.7468, 0.9486, 0.0456], ["Al", 0.2649, 0.0431, 0.1804], ["Al", 0.2111, 0.5427, 0.967], ["O", 0.3119, 0.0647, 0.6501], ["O", 0.4851, 0.6733, 0.22], ["O", 0.3944, 0.7682, 0.9993], ["Al", 0.9803, 0.1768, 0.8288], ["Ga", 0.228, 0.7609, 0.6395], ["O", 0.2586, 0.1899, 0.43], ["O", 0.0934, 0.5218, 0.5759], ["O", 0.2911, 0.9057, 0.1225], ["Ga", 0.1121, 0.6626, 0.2069], ["Ga", 0.118, 0.1546, 0.3775], ["O", 0.6896, 0.8804, 0.4627], ["Al", 0.583, 0.2457, 0.9726], ["Al", 0.9418, 0.23, 0.197], ["Al", 0.2431, 0.8118, 0.0102], ["O", 0.8779, 0.8675, 0.2756], ["O", 0.1869, 0.6749, 0.0577], ["O", 0.801, 0.2556, 0.2785], ["O", 0.4281, 0.3494, 0.49], ["Ga", 0.5511, 0.2658, 0.4319], ["O", 0.6333, 0.4115, 0.4437], ["O", 0.883, 0.1697, 0.0674], ["Al", 0.223, 0.5574, 0.4746], ["Ga", 0.7742, 0.9645, 0.5606], ["O", 0.5318, 0.5115, 0.6446], ["Al", 0.07, 0.5817, 0.7159], ["Ga", 0.7828, 0.4785, 0.4068], ["O", 0.5216, 0.9446, 0.6589], ["O", 0.814, 0.1039, 0.484], ["O", 0.3005, 0.6465, 0.5723], ["Ga", 0.0202, 0.8962, 0.843], ["O", 0.7287, 0.0434, 0.6921], ["O", 0.9162, 0.5826, 0.7222], ["O", 0.947, 0.6383, 0.198], ["O", 0.1041, 0.8194, 0.2597], ["O", 0.1763, 0.6508, 0.3609], ["O", 0.1717, 0.8523, 0.511], ["O", 0.5303, 0.1156, 0.4659], ["O", 0.315, 0.3467, 0.2542], ["Al", 0.5007, 0.4946, 0.4928], ["Al", 0.2282, 0.1985, 0.946], ["Al", 0.4711, 0.6504, 0.9413], ["O", 0.1703, 0.8838, 0.9009], ["Ga", 0.4227, 0.8143, 0.1656], ["O", 0.6583, 0.152, 0.8669], ["O", 0.7196, 0.7083, 0.6457], ["O", 0.935, 0.0368, 0.8695], ["O", 0.0907, 0.2185, 0.9093], ["O", 0.9336, 0.4553, 0.3459], ["O", 0.2944, 0.0777, 0.8702], ["O", 0.8657, 0.2819, 0.8588], ["Al", 0.9473, 0.1586, 0.5395], ["Al", 0.8046, 0.1122, 0.3343], ["O", 0.8699, 0.4336, 0.5412], ["O", 0.1106, 0.4988, 0.1813], ["Al", 0.1861, 0.3679, 0.1731], ["Ga", 0.7323, 0.8929, 0.1979], ["Al", 0.4327, 0.6732, 0.3641], ["Ga", 0.8893, 0.0188, 0.0191], ["Ga", 0.3971, 0.2411, 0.1742], ["Ga", 0.8194, 0.4608, 0.6861], ["O", 0.0854, 0.2657, 0.2298], ["O", 0.4616, 0.3125, 0.0524]]}, "structure_after_r2scan": {"lattice_angstrom": [[11.659, -0.061, -0.137], [-0.061, 11.553, 0.044], [-0.137, 0.044, 11.515]], "sites_fractional": [["O", 0.9008, 0.8041, 0.8446], ["O", 0.0183, 0.2617, 0.4632], ["Ga", 0.356, 0.1781, 0.7559], ["O", 0.9032, 0.8693, 0.5946], ["Al", 0.5925, 0.0489, 0.7621], ["O", 0.9123, 0.3794, 0.1114], ["O", 0.9409, 0.0883, 0.2701], ["Al", 0.4469, 0.0645, 0.5809], ["Al", 0.0514, 0.9191, 0.5777], ["O", 0.2419, 0.4013, 0.0295], ["O", 0.6957, 0.0324, 0.2726], ["O", 0.3571, 0.8029, 0.3343], ["Ga", 0.6904, 0.727, 0.4869], ["Al", 0.2073, 0.8025, 0.371], ["O", 0.5205, 0.3486, 0.8634], ["Al", 0.0158, 0.9467, 0.2304], ["O", 0.5905, 0.6051, 0.0128], ["Ga", 0.8788, 0.7411, 0.7046], ["O", 0.3064, 0.2949, 0.846], ["Al", 0.2377, 0.9716, 0.7766], ["O", 0.0404, 0.0457, 0.4941], ["O", 0.1344, 0.5453, 0.8407], ["O", 0.7037, 0.4915, 0.2386], ["Al", 0.5981, 0.9772, 0.0111], ["O", 0.5212, 0.7075, 0.7993], ["O", 0.1805, 0.417, 0.4261], ["Al", 0.4716, 0.8495, 0.7665], ["O", 0.5438, 0.944, 0.8716], ["O", 0.8046, 0.6437, 0.4131], ["O", 0.7027, 0.5106, 0.7832], ["O", 0.0021, 0.9451, 0.0791], ["Al", 0.6179, 0.6217, 0.7206], ["Al", 0.8539, 0.7157, 0.2839], ["O", 0.3217, 0.8455, 0.7436], ["O", 0.5506, 0.9108, 0.148], ["O", 0.711, 0.3174, 0.669], ["Al", 0.2992, 0.329, 0.4089], ["Ga", 0.5933, 0.3915, 0.7368], ["O", 0.377, 0.5386, 0.4087], ["O", 0.9268, 0.1828, 0.685], ["Al", 0.8367, 0.3056, 0.0018], ["O", 0.5618, 0.2502, 0.2657], ["Ga", 0.6848, 0.3379, 0.2034], ["Ga", 0.7703, 0.1913, 0.7455], ["O", 0.4, 0.0908, 0.2427], ["O", 0.0816, 0.737, 0.6887], ["Ga", 0.6236, 0.6132, 0.1634], ["O", 0.1503, 0.0291, 0.2753], ["Ga", 0.5529, 0.0758, 0.2245], ["O", 0.262, 0.169, 0.0919], ["Al", 0.3865, 0.3905, 0.9401], ["O", 0.5565, 0.6468, 0.456], ["Al", 0.0258, 0.4163, 0.476], ["Al", 0.9634, 0.4863, 0.2039], ["O", 0.3664, 0.5425, 0.9241], ["O", 0.5007, 0.1623, 0.6989], ["O", 0.096, 0.9704, 0.7165], ["O", 0.5621, 0.1149, 0.0609], ["O", 0.7194, 0.7338, 0.2099], ["O", 0.6943, 0.3219, 0.0436], ["O", 0.7436, 0.9471, 0.0462], ["Al", 0.2651, 0.0423, 0.1821], ["Al", 0.2131, 0.5435, 0.966], ["O", 0.3081, 0.0641, 0.6498], ["O", 0.4844, 0.6714, 0.2199], ["O", 0.395, 0.7698, 0.9981], ["Al", 0.9767, 0.183, 0.8305], ["Ga", 0.2282, 0.7601, 0.6388], ["O", 0.2611, 0.1873, 0.4311], ["O", 0.0934, 0.5221, 0.5749], ["O", 0.2923, 0.9054, 0.1235], ["Ga", 0.1132, 0.6625, 0.2056], ["Ga", 0.1188, 0.1516, 0.3797], ["O", 0.6881, 0.8782, 0.4581], ["Al", 0.5807, 0.2451, 0.9714], ["Al", 0.9424, 0.2314, 0.1945], ["Al", 0.2453, 0.8115, 0.0097], ["O", 0.881, 0.8671, 0.2764], ["O", 0.1903, 0.674, 0.0575], ["O", 0.8041, 0.2565, 0.2771], ["O", 0.4325, 0.347, 0.4898], ["Ga", 0.555, 0.2652, 0.4339], ["O", 0.636, 0.4118, 0.4455], ["O", 0.8798, 0.1727, 0.0633], ["Al", 0.2249, 0.5564, 0.4766], ["Ga", 0.771, 0.964, 0.5593], ["O", 0.5314, 0.5118, 0.6454], ["Al", 0.0682, 0.5843, 0.7124], ["Ga", 0.7867, 0.4764, 0.4098], ["O", 0.5163, 0.9448, 0.6559], ["O", 0.816, 0.1033, 0.4837], ["O", 0.3015, 0.6452, 0.5771], ["Ga", 0.0184, 0.9041, 0.8491], ["O", 0.7247, 0.0423, 0.69], ["O", 0.916, 0.5823, 0.7218], ["O", 0.9477, 0.6382, 0.1992], ["O", 0.1055, 0.8192, 0.2558], ["O", 0.1776, 0.6512, 0.362], ["O", 0.1724, 0.8537, 0.5099], ["O", 0.5305, 0.1146, 0.4668], ["O", 0.3159, 0.3472, 0.255], ["Al", 0.5036, 0.4931, 0.4925], ["Al", 0.2287, 0.1988, 0.9452], ["Al", 0.4706, 0.6523, 0.9404], ["O", 0.1698, 0.8858, 0.9026], ["Ga", 0.4231, 0.8143, 0.1667], ["O", 0.6583, 0.1536, 0.8653], ["O", 0.7193, 0.7085, 0.6481], ["O", 0.9286, 0.0419, 0.8682], ["O", 0.0914, 0.2203, 0.9083], ["O", 0.9356, 0.455, 0.3479], ["O", 0.2947, 0.0789, 0.8717], ["O", 0.8642, 0.2908, 0.855], ["Al", 0.9504, 0.1555, 0.5412], ["Al", 0.8083, 0.1131, 0.3332], ["O", 0.8728, 0.4272, 0.5451], ["O", 0.1112, 0.4982, 0.1819], ["Al", 0.1864, 0.3677, 0.1716], ["Ga", 0.7322, 0.8926, 0.2014], ["Al", 0.4334, 0.672, 0.3641], ["Ga", 0.8828, 0.0205, 0.0179], ["Ga", 0.3973, 0.2422, 0.1758], ["Ga", 0.8205, 0.4559, 0.6898], ["O", 0.086, 0.2659, 0.2285], ["O", 0.4609, 0.3118, 0.0519]]}, "run_times": ["r²SCAN and HSE06 on the channel's crystal in our DFT code (8 atoms): 8 s on 16 vCPUs (Intel Xeon).", "melt, quench and vibrations of the glass with PET-MAD, 6 runs (125 atoms): 2,132 to 4,314 s each on 4 vCPUs (AMD EPYC).", "r²SCAN relaxation of the glass in our DFT code, 6 runs (125 atoms): 94 to 353 s each on 16 vCPUs (AMD EPYC, Intel Xeon).", "levels of the glass in our DFT code, once with HSE06 and twice with dielectric-dependent PBE0, 6 runs (125 atoms): 272 to 484 s each on 16 vCPUs (AMD EPYC, Intel Xeon).", "melt and quench of the insulator on the channel with PET-MAD, 10 runs (295 atoms): 726 to 2,389 s each on 16 vCPUs (AMD EPYC, Intel Xeon).", "r²SCAN relaxation of the stack in our DFT code, 10 runs (391 atoms): 190 to 354 s each on 16 vCPUs (Intel Xeon)."]}